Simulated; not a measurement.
{"fragment": "RuCl", "formula": "RuCl", "covered_by": "I*, 6 in the cell, or 5.6 a nm²", "face": "RuAl(100)", "about": "Part of a network of reactions for the thermal atomic layer deposition of RuAl on itself. The slab was cut from the crystal at rev-vdW-DF2's lattice (a = 2.993 Å), and is 8.8 Å thick, with its lowest 57% of atoms held and Al outermost. In rev-vdW-DF2 it had the lowest surface energy of 8 endings of 5 low-index faces that aren't polar, each in its smallest cell, at chemical potentials midway between those of the film's equilibria with its two neighbouring solids. In rev-vdW-DF2's tests of this slab with Cl, CO and an adatom, a finer k-mesh than the energies' moved an energy of adsorption by up to 0.02 eV (0.9%), a wider cell (where the site was the same) by 0.02 eV (0.9%), and more held layers by 0.02 eV (1.2%), where the percentages are of those energies' mean size.", "method": "Plane-wave PAW DFT in our DFT code. rev-vdW-DF2 made the structures and vibrations, from starts that learned potentials proposed, and r²SCAN+rVV10, optB88-vdW and RPBE are single points on those structures. optB88-vdW is close kin to rev-vdW-DF2, so their agreement shows little. RPBE has no dispersion, so it binds large fragments too weakly, to the slab and to each other. A star marks what is adsorbed. Energies are electronic, with no zero-point energy unless they say so. PET-MAD ran with D3 dispersion. The slab is Al48Ru36, with its lowest 48 atoms held, in a cell of 1.07 nm² by 25 Å, with a dipole correction. Its k-mesh is 2×2 shifted for structures and 3×3 for energies, which are extrapolated from a Gaussian smearing of 0.2 eV. Each energy had a search for lower electronic states. rev-vdW-DF2's also tested for a magnet, and the other methods have spin only where it found one. In a bond or a structure the slab's atoms are marked (s) and the layer's (l), and z is from the slab's highest atom under the layer alone. Atoms count as bonded within 1.22 times the sum of their covalent radii plus 0.1 Å, and hollows of different stacking aren't told apart. Wavenumbers are with the slab held still, so by the reduced mass the stretch of a bond to one of its atoms is too low, by up to about half where that atom is much the lighter. The layer is held still too, so the stretch of a heavy atom's bond to one of its light atoms can be several times too low. The layer's copies are spectators, and whatever the equation names is added to them. Every structure has that same count, which stay whole on the slab but are arranged anew, and its energy is taken against the layer alone, as its own search arranged it, which needn't be the lowest way. What is added can squeeze the spectators into the rest of a small cell, which can cost more than on a wide face at this coverage. Only a metal atom that is added, bare or in a complex, may bond to spectators, and not if one of its ligands is their like. Any other bond to one counts as another species, and so as another step. Whether such a layer would form, or last at a process's temperature, isn't tested here.", "the_layer_alone_in_rev-vdW-DF2": {"copies_by_their_bonds": {"I to 2 Al": 6}}, "known_errors": ["Against 9 binding energies of H, O and small molecules on Ru, Rh and Ir, derived from measurements, the mean absolute error was 0.33 eV (29% of the mean size) in rev-vdW-DF2, 0.49 (43%) in r²SCAN+rVV10, 0.33 (29%) in optB88-vdW and 0.29 (25%) in RPBE. In rev-vdW-DF2, all of them were too strong. RPBE's error is mostly that of NH₃ and two alkanes, which it binds too weakly or not at all. In rev-vdW-DF2, 7 differences between them of over 0.2 eV (0.61 on average) were 25% off, and 100% had the right sign. So rev-vdW-DF2 missed our pass mark (0.2 eV and 25%, with differences under 50% off and 85% right in sign). Trends between faces are barely tested. No measured case had a halogen, a precursor or a large ligand, or was on Mo or a compound.", "In all 26 whole reactions that were checked against tabulated enthalpies (of metal halides, carbonyls and RuO₄), all four methods put the way from the gaseous precursor to the film too far uphill, by a mean 1.6 to 1.9 eV a molecule (47% to 57% of the mean size). Their spread doesn't show this error, and how it's shared among the steps is unknown.", "That check is of clean faces. Among spectators only two values were checked, water's binding among O on Ru and CO's barrier to burning among O on Rh (with 0.44 of a layer, against the measured 0.5), and the mean absolute error was 0.18 eV (20% of the mean size) in rev-vdW-DF2, 0.33 (37%) in r²SCAN+rVV10, 0.18 (21%) in optB88-vdW and 0.27 (30%) in RPBE. These are too few for a pass.", "A lower arrangement may exist. A fragment that is no step's reactant has seldom had such a start.", "Of 161 random states and tops on covered faces, a search twice as long from another seed found one lower by over 0.1 eV for 29 (18%), by 1.12 eV at most, and only a higher one for 25. It found one for 1 of the 2 that had none.", "In 14 random cases with no spin in the narrower cells, VASP's r²SCAN+rVV10 gave the saddles' heights over their two ends within 0.008 eV of this program's on average (1.0% of their mean size), and 0.04 eV at worst."], "search": "The learned potential PET-MAD relaxed 68 starts, and then 32 changes to the lowest. Another learned potential relaxed the lowest again. DFT relaxed 5 of the proposed structures.", "reaction": "Ru(solid) + HCl(g) → RuCl* + 0.5 H2(g)", "its_energy_eV": {"covered": {"rev-vdW-DF2": 0.28, "r²SCAN+rVV10": 0.23, "optB88-vdW": 0.08, "RPBE": 0.75, "range": "0.67 eV, 200% of their mean size (0.20 eV without RPBE)", "signs": "agree"}, "clean": {"rev-vdW-DF2": -0.46, "r²SCAN+rVV10": -0.24, "optB88-vdW": -0.67, "RPBE": -0.66}}, "rise_from_the_clean_face_eV": {"rev-vdW-DF2": 0.74, "r²SCAN+rVV10": 0.47, "optB88-vdW": 0.76, "RPBE": 1.42, "range": "0.95 eV, 112% of their mean size (0.29 eV without RPBE)", "signs": "agree"}, "in_rev-vdW-DF2": {"bonded": "Ru to 2 Al and 1 Ru; Cl to 1 Al; Ru to a spectator's I (×2)", "bonded_on_the_clean_face": "Ru to 4 Al and 1 Ru", "bonds_to_the_slab_Å": {"Ru1–Al(s)": [2.35, 2.39], "Ru1–Ru(s)": [3.1], "Cl2–Al(s)": [2.25]}, "own_bonds_Å": {"Ru1–Cl2": 2.47}, "bader_charge_e": -1.43, "bader_charges_e": {"Ru1": -0.71, "Cl2": -0.72}, "work_function_eV": {"the_layer_alone": 4.94, "with_it": 5.09}, "to_the_nearest_spectators_Å": ["Ru1–I(l) 2.66", "Ru1–I(l) 2.85", "Cl2–I(l) 3.70"], "structure_Å": "Ru1 0.00 0.00 1.54; Cl2 -2.28 -0.76 2.11; Ru(s) -0.61 -0.86 -1.38; Al(s) -1.21 1.33 -0.04; Al(s) 1.60 -0.57 -0.09; Al(s) -2.70 -1.23 -0.05; I(l) 2.04 1.43 2.49; I(l) 0.55 -2.56 2.66; I(l) -5.95 -1.24 2.36"}, "run_times": ["a search for a fragment's layers with the learned potential PET-MAD (96 atoms): 1,724 s on 16 vCPUs (AMD EPYC).", "anneals by molecular dynamics, and relaxations with a learned potential, and not DFT (90 atoms): 68 s on one shared H100.", "relaxations with a learned potential, and not DFT, 2 runs (90 to 92 atoms): 2 s each on one shared H100.", "rev-vdW-DF2 relaxation of a slab in our DFT code, 10 runs (90 to 92 atoms): 54 to 345 s each on 16 vCPUs (AMD EPYC, Intel Xeon).", "rev-vdW-DF2 single point on a slab in our DFT code, with a search for lower electronic states, 4 runs (90 to 92 atoms): 25 to 755 s each on 16 vCPUs (AMD EPYC, Intel Xeon).", "a search for a fragment's poses with the learned potential PET-MAD (86 atoms): 131 s on 16 vCPUs (AMD EPYC).", "a search for a fragment's poses among spectators with the learned potential PET-MAD (92 atoms): 198 s on 16 vCPUs (AMD EPYC).", "r²SCAN+rVV10 single point on a slab in our DFT code, with a search for lower electronic states, 2 runs (90 to 92 atoms): 180 to 314 s each on 16 vCPUs (AMD EPYC, Intel Xeon).", "optB88-vdW single point on a slab in our DFT code, with a search for lower electronic states, 2 runs (90 to 92 atoms): 48 to 71 s each on 16 vCPUs (AMD EPYC).", "RPBE single point on a slab in our DFT code, with a search for lower electronic states, 2 runs (90 to 92 atoms): 51 to 252 s each on 16 vCPUs (AMD EPYC, Intel Xeon).", "rev-vdW-DF2 force constants of an adsorbate by finite differences in our DFT code (92 atoms): 216 s on 16 vCPUs (Intel Xeon)."]}